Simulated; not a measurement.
{"series": "SiH3Cl* → SiH3* + Cl*, on the clean faces of conductors", "what_changes": "the face", "about": "These values are gathered from the members' own records, and the series may have further members that aren't given here. A pair of members is compared in the methods that have both. The methods disagree on it if two put it in opposite orders, each by more than any stated margin, and it's otherwise too close to tell if one is within that margin. Signs are counted likewise. A percentage is null where the mean size is within the margin. Agreement between methods doesn't show that they're right.", "quantities": [{"quantity": "the reaction's energy, in eV", "methods_and_checks": ["Plane-wave PAW DFT. rev-vdW-DF2 made the structures and vibrations, from starts that learned potentials proposed, and r²SCAN+rVV10, optB88-vdW and RPBE are single points on those structures. optB88-vdW is close kin to rev-vdW-DF2, so their agreement shows little, and RPBE has no dispersion, so it binds large fragments too weakly. A star marks what is adsorbed. Each fragment is alone in its cell on a clean face, where a film that grows is crowded and rough. Energies are electronic, with no zero-point energy unless they say so. Against 9 binding energies of H, O and small molecules on Ru, Rh and Ir, derived from measurements, the mean absolute error was 0.33 eV (29% of the mean size) in rev-vdW-DF2, 0.49 (43%) in r²SCAN+rVV10, 0.33 (29%) in optB88-vdW and 0.29 (25%) in RPBE. In rev-vdW-DF2, all of them were too strong. RPBE's error is mostly that of NH₃ and two alkanes, which it binds too weakly or not at all. In rev-vdW-DF2, 7 differences between them of over 0.2 eV (0.61 on average) were 25% off, and 100% had the right sign. So rev-vdW-DF2 missed our pass mark (0.2 eV and 25%, with differences under 50% off and 85% right in sign). Trends between faces are barely tested. No measured case had a halogen, a precursor or a large ligand, or was on Mo or a compound."], "members": [{"member": "C49-TiSi₂(021)", "note": "SiH3Cl* is taken as it lands from the gas, with no full bond from its Si to the slab. A form with one may be much lower, and may be the one in which it lands on another face.", "rev-vdW-DF2": -1.29, "r²SCAN+rVV10": -1.44, "optB88-vdW": -1.24, "RPBE": -1.02}, {"member": "C54-TiSi₂(111)", "note": "SiH3Cl* is taken as it lands from the gas, with no full bond from its Si to the slab. A form with one may be much lower, and may be the one in which it lands on another face. SiH3Cl* has a pose 0.24 eV lower in rev-vdW-DF2 that counts as broken, though its Si–H distance is only 1.93 Å, so its energy depends on where a bond is taken to end.", "rev-vdW-DF2": -0.38, "r²SCAN+rVV10": -0.4, "optB88-vdW": -0.26, "RPBE": -0.11}, {"member": "C54-TiSi₂(131)", "rev-vdW-DF2": -1.11, "r²SCAN+rVV10": -1.25, "optB88-vdW": -1.12, "RPBE": -1.19}, {"member": "CoSi(100)", "rev-vdW-DF2": -0.06, "r²SCAN+rVV10": -0.15, "optB88-vdW": 0.04, "RPBE": -0.04}, {"member": "CoSi₂(110)", "note": "SiH3Cl* is taken as it lands from the gas, with no full bond from its Si to the slab. A form with one may be much lower, and may be the one in which it lands on another face.", "rev-vdW-DF2": -0.94, "r²SCAN+rVV10": -1.18, "optB88-vdW": -0.81, "RPBE": -0.76}, {"member": "CoSi₂(111)", "note": "SiH3Cl* is taken as it lands from the gas, with no full bond from its Si to the slab. A form with one may be much lower, and may be the one in which it lands on another face.", "rev-vdW-DF2": -0.78, "r²SCAN+rVV10": -1.03, "optB88-vdW": -0.62, "RPBE": -0.46}, {"member": "CsCl-type RuSi(110)", "rev-vdW-DF2": 0.34, "r²SCAN+rVV10": 0.43, "optB88-vdW": 0.29}, {"member": "Cu(111)", "rev-vdW-DF2": -0.5, "r²SCAN+rVV10": -0.61, "optB88-vdW": -0.54, "RPBE": -0.4}, {"member": "HfSi(210)", "rev-vdW-DF2": -0.42, "r²SCAN+rVV10": -0.46, "RPBE": -0.52}, {"member": "IrSi(011)", "note": "SiH3Cl* is taken as it lands from the gas, with no full bond from its Si to the slab. A form with one may be much lower, and may be the one in which it lands on another face.", "rev-vdW-DF2": -1.65, "r²SCAN+rVV10": -1.96, "optB88-vdW": -1.47, "RPBE": -1.52}, {"member": "MnP-type RhSi(011)", "rev-vdW-DF2": -1.13, "r²SCAN+rVV10": -1.23, "optB88-vdW": -1.12, "RPBE": -1.08}, {"member": "Mo(110)", "rev-vdW-DF2": -0.99, "r²SCAN+rVV10": -1.03, "optB88-vdW": -1.0, "RPBE": -0.74}, {"member": "Mo(111)", "rev-vdW-DF2": -2.05, "r²SCAN+rVV10": -2.35, "optB88-vdW": -1.91, "RPBE": -1.92}, {"member": "Mo₃Si(110)", "rev-vdW-DF2": 0.08, "r²SCAN+rVV10": 0.09, "optB88-vdW": 0.13, "RPBE": 0.23}, {"member": "Mo₅Si₃(110)", "rev-vdW-DF2": -0.87, "r²SCAN+rVV10": -0.84, "optB88-vdW": -0.94, "RPBE": -0.72}, {"member": "NbSi₂(10-12)", "rev-vdW-DF2": -0.61, "r²SCAN+rVV10": -0.7, "optB88-vdW": -0.69, "RPBE": -0.53}, {"member": "NiSi(010)", "note": "SiH3* has a pose 0.10 eV lower in rev-vdW-DF2 that counts as broken, though its Si–H distance is only 2.08 Å, so its energy depends on where a bond is taken to end.", "rev-vdW-DF2": -0.5, "r²SCAN+rVV10": -0.6, "optB88-vdW": -0.55}, {"member": "NiSi(111)", "note": "SiH3Cl* is taken as it lands from the gas, with no full bond from its Si to the slab. A form with one may be much lower, and may be the one in which it lands on another face.", "rev-vdW-DF2": -1.33, "r²SCAN+rVV10": -1.53, "optB88-vdW": -1.3, "RPBE": -1.27}, {"member": "NiSi₂(111)", "note": "SiH3Cl* is taken as it lands from the gas, with no full bond from its Si to the slab. A form with one may be much lower, and may be the one in which it lands on another face.", "rev-vdW-DF2": -0.89, "r²SCAN+rVV10": -1.07, "optB88-vdW": -0.88, "RPBE": -0.76}, {"member": "PtSi(011)", "note": "SiH3Cl* is taken as it lands from the gas, with no full bond from its Si to the slab. A form with one may be much lower, and may be the one in which it lands on another face.", "rev-vdW-DF2": -1.37, "r²SCAN+rVV10": -1.64, "optB88-vdW": -1.31, "RPBE": -1.38}, {"member": "ScSi(010)", "rev-vdW-DF2": -1.53, "r²SCAN+rVV10": -1.62, "optB88-vdW": -1.69, "RPBE": -1.59}, {"member": "TaSi₂(10-12)", "rev-vdW-DF2": -0.52, "r²SCAN+rVV10": -0.61, "optB88-vdW": -0.6, "RPBE": -0.4}, {"member": "TiSi(210)", "rev-vdW-DF2": -0.21, "optB88-vdW": -0.27, "RPBE": -0.29}, {"member": "Ti₅Si₃(0001)", "note": "SiH3Cl* has no spin in r²SCAN+rVV10, which would make the slab a stronger magnet. Its energy includes rev-vdW-DF2's change with spin less the clean slab's, of -0.01 eV. SiH3Cl* had the program's warning on its electronic state: unconfirmed state. Cl* has no spin in r²SCAN+rVV10, which would make the slab a stronger magnet. Its energy includes rev-vdW-DF2's change with spin less the clean slab's, of -0.03 eV. Cl* had the program's warning on its electronic state: unconfirmed state. SiH3* has no spin in r²SCAN+rVV10, which would make the slab a stronger magnet. Its energy includes rev-vdW-DF2's change with spin less the clean slab's, of -0.02 eV. SiH3* had the program's warning on its electronic state: unconfirmed state.", "rev-vdW-DF2": -1.53, "r²SCAN+rVV10": -1.57, "optB88-vdW": -1.52, "RPBE": -1.34}, {"member": "W(110)", "rev-vdW-DF2": -0.81, "r²SCAN+rVV10": -0.86, "optB88-vdW": -0.81, "RPBE": -0.55}, {"member": "ZrSi₂(021)", "note": "SiH3Cl* is taken as it lands from the gas, with no full bond from its Si to the slab. A form with one may be much lower, and may be the one in which it lands on another face.", "rev-vdW-DF2": -1.56, "r²SCAN+rVV10": -1.72, "optB88-vdW": -1.49, "RPBE": -1.26}, {"member": "hexagonal MoSi₂(10-11)", "note": "SiH3Cl* is taken as it lands from the gas, with no full bond from its Si to the slab. A form with one may be much lower, and may be the one in which it lands on another face.", "rev-vdW-DF2": -1.02, "r²SCAN+rVV10": -1.25, "optB88-vdW": -0.88, "RPBE": -0.57}, {"member": "tetragonal MoSi₂(110)", "rev-vdW-DF2": -0.11, "r²SCAN+rVV10": -0.1, "optB88-vdW": -0.15, "RPBE": -0.18}, {"member": "tetragonal MoSi₂(112)", "note": "SiH3Cl* is taken as it lands from the gas, with no full bond from its Si to the slab. A form with one may be much lower, and may be the one in which it lands on another face.", "rev-vdW-DF2": -1.19, "r²SCAN+rVV10": -1.32, "optB88-vdW": -1.19, "RPBE": -1.22}, {"member": "tetragonal WSi₂(112)", "note": "SiH3Cl* is taken as it lands from the gas, with no full bond from its Si to the slab. A form with one may be much lower, and may be the one in which it lands on another face.", "rev-vdW-DF2": -1.28, "r²SCAN+rVV10": -1.43, "optB88-vdW": -1.26, "RPBE": -1.3}, {"member": "δ-Ni₂Si(100)", "rev-vdW-DF2": -0.56, "r²SCAN+rVV10": -0.7, "optB88-vdW": -0.46, "RPBE": -0.43}]}, {"quantity": "the barrier, as the rise from the reactants to the highest of them, the top and the products, in eV"}]}